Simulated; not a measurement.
{"formula": "Ti4O7", "space_group": "P1", "property": "an error bar on a formation energy", "method": {"name": "BEEF-vdW's ensemble, starting from the crystal as relaxed in r²SCAN+U (U = 1.4 eV on Ti)", "program": "VASP 6.6.1", "settings": {"compare": "elements"}, "run_in": "BEEF-vdW", "as_run": ["Energies in BEEF-vdW, by VASP. Each spread is one standard deviation over its ensemble of functionals, with the structures and densities held.", "The crystal was relaxed again in BEEF-vdW, from its ground state's magnetic order, and its volume grew by 1.1% and its space group became P-1."], "by_quantity": ["formation energy: BEEF-vdW, with its ensemble's spread"], "in_general": "The crystal, its elements and competing phases are relaxed in BEEF-vdW, a trained functional with an ensemble of variants (Wellendorff et al., 2012). Of our 124 nonmagnetic compounds, 65% had a measured enthalpy within one spread. BEEF-vdW's formation enthalpies were 0.18 eV per atom too shallow for insulators, 0.12 for carbides, nitrides and borides, and about right for intermetallics. The spread misses errors that all variants share, as in NiO. VASP gives the energies, their parts, forces and stresses, and ASE makes the ensemble's members from the parts. Our own scripts step the structures to their minima, take differences between phases, and work out the members' spread and shares."}, "notes": ["Energies in BEEF-vdW, by VASP. Each spread is one standard deviation over its ensemble of functionals, with the structures and densities held.", "It wasn't set against any competing phase.", "BEEF-vdW is run without the Hubbard U that the ground state had on Ti, so a partly filled shell's gap may shrink or close.", "All the ensemble's functionals are GGAs, so its spread leaves out what a U or exact exchange would do to d or f electrons with moments. Our 124 test compounds had no moments."], "structure": {"cell": {"a": 5.651, "b": 6.948, "c": 7.138, "alpha": 63.92, "beta": 71.25, "gamma": 75.47}, "sites": [["Ti", "1a", 0, 0, 0], ["Ti", "1a", 0.0019, 0.9982, 0.5052], ["Ti", "1a", 0.4323, 0.7323, 0.3201], ["Ti", "1a", 0.4498, 0.7482, 0.8139], ["Ti", "1a", 0.5157, 0.2787, 0.6556], ["Ti", "1a", 0.5365, 0.2651, 0.1543], ["Ti", "1a", 0.8978, 0.4734, 0.6713], ["Ti", "1a", 0.9143, 0.467, 0.1715], ["O", "1a", 0.0903, 0.701, 0.4903], ["O", "1a", 0.1259, 0.8873, 0.7602], ["O", "1a", 0.176, 0.2583, 0.7915], ["O", "1a", 0.2561, 0.4642, 0.0498], ["O", "1a", 0.3323, 0.8284, 0.0657], ["O", "1a", 0.3738, 0.0242, 0.3201], ["O", "1a", 0.5115, 0.4273, 0.3369], ["O", "1a", 0.5412, 0.5962, 0.6147], ["O", "1a", 0.6303, 0.9782, 0.6531], ["O", "1a", 0.6876, 0.2038, 0.8976], ["O", "1a", 0.7431, 0.5399, 0.9384], ["O", "1a", 0.802, 0.7434, 0.1792], ["O", "1a", 0.8828, 0.1532, 0.2176], ["O", "1a", 0.9146, 0.3208, 0.4752]], "relaxed_in": "r²SCAN+U (U = 1.4 eV on Ti)", "starting_structure": "a measured one from the Crystallography Open Database"}, "values": {"formation_energy_in_BEEF-vdW_in_eV_per_atom": -2.977, "spread_of_the_formation_energy_over_BEEF-vdW's_ensemble_in_eV_per_atom": 0.292}, "notes_on_the_results": {"notes": ["The crystal was relaxed again in BEEF-vdW, from its ground state's magnetic order, and its volume grew by 1.1% and its space group became P-1.", "Formation energy: −2.977 eV per atom, with a spread of 0.292, from hcp Ti (space group P6_3/mmc) and O₂ molecules."], "on_the_method": {"uncertainty_of_the_calculation": {"formation energy": "0.29 eV per atom"}}}, "run_times": {"this_calculation": ["VASP, BEEF-vdW single point (44 atoms, 12 k-points, spin-polarised, light settings): 5.3 min on 32 vCPUs (AMD EPYC).", "The learned potential PET-OMat, finite-difference Hessian to precondition DFT's relaxation, 3 runs (44 atoms): 15 to 26 s each on 4 vCPUs, summing to 62 s.", "VASP, BEEF-vdW relaxation, 3 runs (44 atoms, spin-polarised): from 80 min (48 k-points, 3 steps) to 2.7 h (120 k-points, 3 steps) on 32 vCPUs (AMD EPYC), summing to 6.5 h.", "VASP, BEEF-vdW single point with its error ensemble (44 atoms, 120 k-points, spin-polarised): 62 min on 32 vCPUs (Intel Xeon).", "VASP, BEEF-vdW single point with its error ensemble, 2 runs (2 atoms): 30 s (3,888 k-points) and 4.4 min (1 k-point, spin-polarised) on 16 vCPUs (AMD EPYC).", "Together these used 244 vCPU-hours."]}}